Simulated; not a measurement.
{"formula": "MgMnSe2", "space_group": "P4/mmm", "property": "refractive index and optical absorption", "method": {"name": "r²SCAN by independent particles, moved to HSE06's gap, without excitons, local fields, phonons or spin–orbit coupling", "program": "dft", "known_error": "We have no test on magnets, and in our tests on 54 other crystals with direct gaps over 1.2 eV, it missed the refractive index measured below the gap by 3% on average."}, "notes": ["In a magnet one shift for all transitions is crude, and those within an ion's own shell, which colour many such crystals, are missing.", "The onsets share the error of HSE06's gap. In our tests on eight chalcogenides of divalent manganese, HSE06 missed the measured gap by 0.3 eV on average, and was about 1 eV too narrow in the one oxide.", "The remaining notes are on the crystal's structure and ground state.", "r²SCAN can choose the wrong magnetic order, or give one to a crystal that really has none."], "caution": "Some of these results are doubtful; see the notes after them.", "values": {"refractive_index_at_long_wavelengths": 2.62, "electronic_permittivity": 6.89, "refractive_index_at_589_nm": 2.82, "refractive_index_at_589_nm_by_polarisation": {"across c": 2.82, "along c": 2.81}, "birefringence_at_long_wavelengths": 0.019, "birefringence_at_589_nm": 0.05, "abbe_number": null, "onset_of_direct_absorption_at_1_per_μm_eV": 2.81, "onset_above_band_gap_eV": 0.48, "onset_of_direct_absorption_at_10_per_μm_eV": 3.38, "direct_absorption_at_589_nm_per_μm": 0, "efficiency_of_an_ideal_solar_cell_0.5_μm_thick_by_direct_absorption_percent": 5.4}, "structure": {"cell": {"a": 3.852, "c": 5.447}, "sites": [["Mg", "1a", 0, 0, 0], ["Mn", "1d", 0.5, 0.5, 0.5], ["Se", "1b", 0, 0, 0.5], ["Se", "1c", 0.5, 0.5, 0]], "relaxed_in": "r²SCAN", "starting_structure": "a calculated one from the Alexandria database"}, "ground_state": {"method": "r²SCAN", "program": "dft", "energy_above_hull_meV_per_atom": 26, "magnetic_order": "antiferromagnetic"}, "notes_on_the_results": {"notes": ["Every transition is moved up by 0.63 eV, which makes the least direct gap 2.81 eV, as in HSE06. The band gap in HSE06 is 2.33 eV, and without phonons nothing is absorbed between the two.", "The transition across r²SCAN's least direct gap is weak: its Kane energy 2|p|²/m is 0.02 eV, as a mean over polarisations (0.01 across c and 0.04 along c). The first transition at that point whose mean Kane energy is 1 eV or more lies 0.03 eV higher.", "Some polarisation reaches 1 per μm at 2.81 eV, and at 3.26 eV all of them do, a spread of 0.44 eV. By axis, it is first reached at 2.81 eV across c and 3.26 eV along c.", "Up to 10 eV, the mean ε₂, smoothed by 0.1 eV, has peaks of 9.8 at 5.2 eV and 12 at 6.6 eV.", "The mean index rises by 0.1869 from 656 to 486 nm, for an Abbe number of 9.7, which doesn't count, since with phonons the crystal would absorb some of that light across its indirect gap.", "Sunlight (AM1.5G) offers 8.5 mA/cm² above the band gap of 2.33 eV, of which a film 500 nm thick on a mirror, with no reflection at its front, absorbs 3.0 by direct transitions. With only the radiative loss of a perfect absorber with that gap, a film's efficiency would be 5.4%. With so indirect a gap a real film also absorbs with a phonon's help, as silicon does, and could be far more efficient.", "The order of its spins splits polarisations that the given structure makes alike, so the spread of the onsets is unsure, and the birefringence may owe something to that order.", "The remaining notes are on the crystal's structure and ground state.", "Another structure of this formula, one built by analogy with a form of MgZnSe₂, in space group Pna2_1, lies 20 meV per atom below the crystal.", "Without a U, the gap in r²SCAN of a compound with moments on an open d shell can be several times too narrow."]}, "run_times": {"this_property": ["HSE06 single point with band energies (8 atoms, 54 k-points, bands at 7 k-points, spin-polarised): 26 s on 16 vCPUs (Intel Xeon).", "PBEsol+U single point (8 atoms, 16 k-points, spin-polarised): 5 s on 4 vCPUs (Intel Xeon).", "HSE06 single point (8 atoms, 54 k-points, spin-polarised): 14 s on 16 vCPUs (Intel Xeon).", "r²SCAN single point with independent-particle optics (8 atoms, 240 k-points, 120-point k-mesh for the optics, 99 bands, k·p interpolation between the k-points, spin-polarised): 2.2 min on 4 vCPUs (Intel Xeon).", "r²SCAN single point with independent-particle optics (8 atoms, 240 k-points, 1 k-point for the optics, 24 empty bands, spin-polarised): 23 s on 4 vCPUs (Intel Xeon).", "Together these used 21 vCPU-minutes."]}}